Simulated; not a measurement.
{"formula": "Ba2Ag6AuZn", "space_group": "C2/m", "property": "electric field gradients and quadrupole couplings", "method": {"name": "r²SCAN", "program": "dft", "known_error": "These runs use's own PAW data, which differ from the ground state's."}, "notes": ["The gradients are for atoms at rest. Vzz is the tensor's principal value of largest size. A coupling is the size of eQVzz/h, for the isotope's tabulated quadrupole moment Q (Stone, IAEA, INDC(NDS)-0833, 2021). A site's number counts its element's sites in the structure's order.", "Spin–orbit coupling is left out, which can move the gradients at and beside Au. In our tests it moved some heavy elements' by next to nothing, and Bi's in Bi₂Se₃ by over half."], "caution": "Some of these results are doubtful; see the notes after them.", "values": {"sites": {"Ba": {"Vzz_1e21_V_per_m2": 3.55, "asymmetry": 0.93, "isotope": "137Ba", "quadrupole_coupling_size_MHz": 20.2, "highest_NQR_line_MHz": 11.5}, "Ag1": {"Vzz_1e21_V_per_m2": -9.66, "asymmetry": 0.1}, "Ag2": {"Vzz_1e21_V_per_m2": -10.5, "asymmetry": 0.19}, "Au": {"Vzz_1e21_V_per_m2": -29.4, "asymmetry": 0.23, "Vzz_axis": "at 32° to its shortest bond (to Ag)", "isotope": "197Au", "quadrupole_coupling_size_MHz": 388, "highest_NQR_line_MHz": 196}, "Zn": {"Vzz_1e21_V_per_m2": -5.61, "asymmetry": 0.13, "isotope": "67Zn", "quadrupole_coupling_size_MHz": 16.6, "highest_NQR_line_MHz": 4.95}}}, "structure": {"cell": {"a": 13.127, "b": 5.621, "c": 9.142, "beta": 131.41}, "sites": [["Ba", "4i", 0.2668, 0, 0.817], ["Ag", "4i", 0.2504, 0, 0.4049], ["Ag", "8j", 0.0202, 0.2477, 0.2833], ["Au", "2a", 0, 0, 0], ["Zn", "2d", 0, 0.5, 0.5]], "relaxed_in": "r²SCAN", "starting_structure": "a calculated one from the Alexandria database"}, "ground_state": {"method": "r²SCAN", "program": "dft", "energy_above_hull_meV_per_atom": 92, "magnetic_order": "none"}, "notes_on_the_results": {"notes": ["By Löwdin's projections in the DFT code, Au's d orbitals hold 9.76 electrons, and dxy + dx²−y² − (dxz + dyz)/2 − dz² is +0.03, with z along the axis of Vzz. These counts move charge from anions to cations, so they compare only between sites with like neighbours, and to about 0.03 electron. A positive imbalance makes Vzz more positive, but uneven p orbitals, which aren't counted, often outweigh it.", "The gradient at Au is less sure than the known error says. Those of linear gold(I) were 11 to 38% too small, and those of square-planar gold(III) up to 1.9 mm/s off, most of all where the measured one is near zero.", "At Ba, Ag1, Ag2 and Zn, a coarser mesh of k-points may change the gradient by up to a quarter, or by 0.04 × 10²¹ V/m² where it is small.", "Where the asymmetry is near 1, Vzz's sign and axis say little."]}, "run_times": {"this_property": ["r²SCAN single point with electric field gradients (10 atoms, 1,620 k-points): 60 s on 16 vCPUs (Intel Xeon).", "r²SCAN single point with electric field gradients on a coarser k-mesh as a check (10 atoms, 768 k-points): 78 s on 16 vCPUs (Intel Xeon).", "r²SCAN single point (10 atoms, 360 k-points): 34 s on 16 vCPUs (Intel Xeon).", "Together these used 46 vCPU-minutes."]}}